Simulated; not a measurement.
{"formula": "Sr(SCN)2", "space_group": "C2/c", "property": "point defect", "of": {"defect": "Si on N's site"}, "method": {"name": "r²SCAN supercell at one k-point, searched from several starting structures in PBEsol, corrected for its size, and set against HSE06's band edges", "program": "VASP 6.6.1, with our DFT code for the band edges and the permittivity, and pydefect 0.10.1 for the correction", "known_error": "Twenty-four acceptors' levels were 0.26 eV from measured ones on average, and mostly too deep, and localised holes were up to 0.8 eV too deep; formation energies were 0.5 eV off for Schottky and Frenkel pairs, nearly all in halides, and a like calculation of neutral oxygen vacancies was 0.8 eV off."}, "notes": ["Charges from +3 to −1 were calculated, in a supercell of 56 atoms whose images lie 10.5 Å apart. There, at one mean-value k-point, away from Γ, VASP relaxed 16 defect structures with PBEsol, and then, with r²SCAN, the best at each charge that the defect held. A relaxation stops, often at its first step in the second functional, once it is predicted to gain under 4 meV more in the first or 8 meV in the second, and that gain is counted. One that runs out of steps may have up to 50 meV left. The size correction (after Kumagai and Oba) uses a static permittivity of 5.4 to 6.9 by axis.", "The remaining notes are on the crystal's structure and ground state.", "The gap in r²SCAN is typically 20 to 30% too narrow, by our tests."], "caution": "Some of these results are doubtful; see the notes after them.", "structure": {"cell": {"a": 10.012, "b": 6.613, "c": 8.127, "beta": 90.42}, "sites": [["Sr", "4e", 0, 0.095, 0.25], ["C", "8f", 0.1182, 0.3594, 0.8957], ["N", "8f", 0.0592, 0.2187, 0.9467], ["S", "8f", 0.2012, 0.4502, 0.3228]], "relaxed_in": "r²SCAN", "starting_structure": "a measured one from the Crystallography Open Database"}, "values": {"host_band_gap_eV": 5.01, "stable_charges": null, "transition_levels": [{"charges": "+3/+2", "above_valence_band_eV": 0.57, "below_conduction_band_eV": 4.44}, {"charges": "+2/+1", "above_valence_band_eV": null, "below_conduction_band_eV": null}, {"charges": "+1/0", "above_valence_band_eV": null, "below_conduction_band_eV": null}, {"charges": "0/-1", "above_valence_band_eV": 3.04, "below_conduction_band_eV": 1.97, "kind": "hole localised at the defect"}], "formation_energy_with_fermi_level_at_valence_band_top_eV": {"+3": 3.83, "+2": 4.4, "+1": null, "0": 7.15, "-1": 10.19}, "formation_energy_with_fermi_level_in_mid_gap_eV": 7.15, "growth_for_these_energies": {"chemical_potentials_from_elements_at_0_K_eV": {"Si": -2.99, "N": 0.0}, "in_equilibrium_with": ["the phases into which the crystal would decompose, in its place", "solid Si₃N₄ from the Materials Project"]}, "unpaired_electrons": {"+3": 0, "+2": 1, "+1": 0, "0": 1, "-1": 0}, "capture_of_a_carrier": {"charge_before": 0, "captures": "electron", "zero_phonon_line_eV": 1.97, "relaxation_energy_eV": 0.59, "mean_phonon_energy_meV": 56, "huang_rhys_factor": null, "classical_barrier_to_nonradiative_capture_eV": 0.81, "emission_peak_if_radiative_eV": 1.38, "emission_width_at_300_K_eV": 0.48}}, "ground_state": {"method": "r²SCAN", "program": "our DFT code", "energy_above_hull_meV_per_atom": 144, "magnetic_order": "none"}, "notes_on_the_results": {"notes": ["Aligned by the mean electrostatic potential, HSE06's valence-band top lies 0.41 eV below r²SCAN's, and its conduction-band bottom 0.35 eV above r²SCAN's, whose gap is 4.25 eV with the supercell's settings. Unless it is said below, a deep level stays put while those edges move, so its depth changes by that edge's shift.", "The charges' crossing (+2/−1) lies 1.93 eV above the valence-band top. At the level (0/−1) the hole is localised on and around one S (one with 1 C and 3 Sr neighbours). Its energy is taken from the orbital that it empties, in the distorted cell with that orbital filled, since r²SCAN would spread it out, and moves with the valence-band top from r²SCAN to HSE06.", "At a charge of −1, it has 1 C at 1.66 Å, where N had 1 C at 1.18 Å, and lies 0.7 Å off the site, and one S atom has moved 1.5 Å away from the defect's site. At a charge of +2, with one unpaired electron and 73% of the atoms' spin on one S and one C, it has 1 C at 1.77 Å and 1 N at 1.77 Å, where N had 1 C at 1.18 Å, and lies 2.5 Å off the site, and one S atom has moved 2.1 Å towards the defect's site. At a charge of +3, it has 1 N at 1.75 Å, 1 C at 1.88 Å and 2 S at 2.29 to 2.39 Å, where N had 1 C at 1.18 Å, and lies 2.4 Å off the site, and one S atom has moved 1.8 Å towards the defect's site. At a charge of 0 the defect has the localised hole. 32% of its orbital is on one S, with 31% on one Si and 18% on one C nearby. The S's bond to C, of 1.66 Å, shortens by 0.04 Å, and its 3 bonds to Sr, of 2.98 to 3.40 Å, lengthen by between 0.02 and 0.42 Å. The S moves 0.30 Å relative to those neighbours.", "At a charge of +1 it or the atoms near it can rearrange, but the best such structure that was found misses being stable by 0.15 eV where it comes nearest: it has 1 C at 1.75 Å and 1 N at 1.80 Å, where N had 1 C at 1.18 Å, and lies 2.5 Å off the site, and one S atom has moved 2.0 Å towards the defect's site.", "By these energies the crystal can't form from N₂ at 1000 K and 1 bar (−1.03 eV for N), so, of the growths that its competing phases allow, the one that needs the least of that gas is taken, whether or not it is the best. These energies put the crystal 140 meV per atom above its competing phases of other formulas, so it is taken as level with them, which narrows the chemical potentials' range or fixes them.", "At a charge of 0 the defect can capture an electron from the conduction-band bottom, which frees 1.97 eV. The atoms then move, by 4.8 amu^½ Å in mass-weighted distance, and give 0.59 eV to phonons, so the emission peaks at 1.38 eV. Of that relaxation, 0.28 eV is the correction for the cell's size, mostly for the ions' polarisation beyond it. The motion and its forces are only those within the cell. By the forces that set off that motion, the phonons' mean energy is 56 meV, and so the Huang–Rhys factor is 11. That makes the band 0.43 eV wide at half its height in the cold, and 0.48 eV at 300 K. The two states' parabolas cross 0.81 eV up, which is the classical barrier to capture without light. Any error in HSE06's gap passes into these energies. Stiff modes rule the phonons' mean energy, and far softer ones the atoms' motion, so that Huang–Rhys factor can't be trusted. The electron is taken from its band's edge, though by this method it first traps itself in this crystal, by 0.92 eV, which would lower the zero-phonon line by as much. In our tests in GaN, this method's emission peaks were 0.15 to 0.9 eV too low.", "The closed shell at a charge of +1 came out unstable beside a stable open one, from whose structure it wasn't started. So a lower form or spin of it may have been missed, and its energy and levels aren't settled. By this method a hole also traps itself in the perfect crystal, by 0.36 eV, so no more than the rest of its depth binds it to the defect.", "These numbers aren't settled, and are only for information. The charges that came out stable are +3, +2, 0 and −1. With the Fermi level at the valence-band top, the formation energy came out at 5.92 eV at a charge of +1. Counted from the valence-band top, the runs put the level (+2/0) at 1.38 eV.", "No growth is in equilibrium with so unstable a crystal. Its own atoms' chemical potentials are on average 0.14 eV higher than those that are used, and one element's may be many times that, which would shift the formation energies, but not the levels. The supercell's shape and volume were held, and the strain around this Si reaches its images, so the formation energies may be too high or too low.", "The size correction reaches 2.7 eV, so the energy at a charge of +3 is less sure. At a charge of +2 and +3 it has moved so far that it is really an interstitial beside a vacancy. Only the nearest neighbours are listed, so longer bonds may be left out. HSE06 often makes so wide a gap too narrow, by a few tenths of an eV or, in the widest, by over 2 eV, so levels may lie further from one edge or both than is given, and one just inside the true gap may be missed. The edges' error also passes into the formation energies of charged states, and of those with a shallow or localised carrier."]}, "run_times": {"this_property": ["Our DFT code, r²SCAN single point (14 atoms, 45 k-points): 9 s on 4 vCPUs (AMD EPYC).", "Our DFT code, HSE06 single point with band energies (14 atoms, 24 k-points, bands at 8 k-points): 95 s on 16 vCPUs (AMD EPYC).", "Our DFT code, r²SCAN single point with band energies (14 atoms, 75 k-points, bands at 4 k-points): 10 s on 4 vCPUs (AMD EPYC).", "Our DFT code, r²SCAN DFPT Γ-point phonons, permittivity and Born charges with their ground state (14 atoms, 45 k-points, further k-points of its own for the field's response): 19 s on 16 vCPUs (AMD EPYC).", "pydefect, finite-size charge corrections, 23 runs: 2 to 4 s each on 4 vCPUs, summing to 59 s.", "Its runs, timed or not, include those on the perfect crystal, and any on an element, but not those behind its hull of competing phases."]}}